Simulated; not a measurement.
{"formula": "Ge3N4", "space_group": "P6_3/m", "property": "relaxed structure and ground state", "method": {"name": "vdW-DF-cx", "program": "VASP 6.6.1", "in_general": "The crystal is relaxed with density functional theory in VASP, a plane-wave PAW code, using vdW-DF-cx, a nonlocal van der Waals functional, with spin. DFT starts from a learned potential's guess (PET-MAD or PET-OMat) where that lies near the starting structure, and from the starting structure too where the guess goes far. A few collinear magnetic orders are tried wherever a moment survives, and the relaxation keeps the starting symmetry unless such an order lowers it. All this is at 0 K, for perfectly ordered crystals, without zero-point energy, spin–orbit coupling or a Hubbard U. VASP gives the energies, forces and stresses, and our own optimiser moves the atoms and the cell, with the stress corrected for the finite cutoff."}, "structure": {"cell": {"a": 8.066, "c": 3.09}, "sites": [["Ge", "6h", 0.1689, 0.4066, 0.25], ["N", "2c", "1/3", "2/3", 0.25], ["N", "6h", 0.3305, 0.3052, 0.25]], "relaxed_in": "vdW-DF-cx", "starting_structure": "a calculated one from the Materials Project", "before_relaxation": {"space_group": "P6_3/m", "cell": {"a": 8.051, "c": 3.084}, "sites": [["Ge", "6h", 0.1709, 0.4063, 0.25], ["N", "2c", "1/3", "2/3", 0.25], ["N", "6h", 0.3304, 0.3031, 0.25]]}}, "values": {"volume_Å3_per_atom": 12.43, "density_g_per_cm3": 5.23, "formation_energy_eV_per_atom": -0.166, "band_gap_eV": 2.09, "least_direct_gap_eV": 2.09, "magnetic_order": "none"}, "notes_on_the_results": {"notes": ["Relaxed Ge₃N₄: space group P6_3/m, 14 atoms in the primitive cell, 12.43 Å³ per atom, 5.23 g/cm³", "Neighbours: Ge has 4 N (3 at 1.84 and 1 at 1.85 Å) [GeN₄ tetrahedron, angles 104 to 114°]. N1 has 3 Ge at 1.84 Å. N2 has 3 Ge (2 at 1.84 and 1 at 1.85 Å). The shortest Ge–Ge distance is 3.09 Å.", "Formation energy: −0.166 eV per atom, from Ge (space group Fd-3m) and N₂ molecules.", "Magnetism: no moments survive from a start with parallel spins.", "Band gap (vdW-DF-cx): 2.09 eV, direct, at Γ."]}, "run_times": {"this_calculation": ["VASP, vdW-DF-cx single point, 2 runs (14 atoms): 57 s (54 k-points, spin-polarised, light settings) and 88 s (160 k-points) on 16 vCPUs (AMD EPYC).", "The learned potential PET-OMat, finite-difference Hessian to precondition DFT's relaxation (14 atoms): 11 s on 4 vCPUs (AMD EPYC).", "VASP, vdW-DF-cx relaxation (14 atoms, 54 k-points, 4 steps): 2.9 min on 16 vCPUs (AMD EPYC).", "VASP, vdW-DF-cx single point with band energies (14 atoms, 72 k-points, bands at 70 k-points): 3.0 min on 16 vCPUs (Intel Xeon).", "Together these used 2.2 vCPU-hours."]}}